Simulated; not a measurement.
{"formula": "PdF2", "space_group": "P2_1/c", "property": "infrared spectrum", "method": {"name": "r²SCAN+rVV10, from the harmonic vibrations at Γ and the Born charges, with the response to a field in r²SCAN", "program": "dft", "known_error": "In our tests of r²SCAN on 200 measured infrared and Raman lines of 41 crystals, half of the frequencies were within 1.6% and nine in ten within 7%, soft ones worst, but no intensity was compared with a measurement."}, "notes": ["By symmetry, the optical modes are 3Ag + 3Bg, seen in Raman spectra alone; and 5Au + 4Bu, seen in infrared spectra alone.", "Only a few kinds of bond are examined in naming a mode's motion, so it may also stretch others.", "The lines are at their harmonic, transverse frequencies. Stability away from Γ wasn't calculated. Intensities are areas, averaged over directions and for a mole of the formula as it's written. A relative one has the largest as 100, and is null where symmetry forbids the line. Brackets give the direction of the field that is absorbed. Only the main shares of the kinetic energy are given."], "caution": "The crystal's structure or ground state is in some doubt; see the notes after the results.", "values": {"infrared_active_lines": 9, "strongest_line_cm-1": 525, "its_intensity_km_per_mol": 303, "total_intensity_km_per_mol": 523, "highest_polar_longitudinal_frequency_cm-1": 577, "lines": [{"frequency_cm-1": 80, "symmetry": "Ag", "relative_intensity": null, "raman_active": true, "kinetic_energy": "F 100%"}, {"frequency_cm-1": 139, "symmetry": "Au (∥ b)", "relative_intensity": 0, "raman_active": false, "kinetic_energy": "Pd 91%"}, {"frequency_cm-1": 168, "symmetry": "Bu (⊥ b)", "relative_intensity": 0, "raman_active": false, "kinetic_energy": "Pd 94%"}, {"frequency_cm-1": 192, "symmetry": "Bg", "relative_intensity": null, "raman_active": true, "kinetic_energy": "F 100%"}, {"frequency_cm-1": 231, "symmetry": "Bu (⊥ b)", "relative_intensity": 2, "raman_active": false, "kinetic_energy": "F 94%"}, {"frequency_cm-1": 232, "symmetry": "Au (∥ b)", "relative_intensity": 0, "raman_active": false, "kinetic_energy": "Pd 63%, F 37%"}, {"frequency_cm-1": 240, "symmetry": "Au (∥ b)", "relative_intensity": 2, "raman_active": false, "kinetic_energy": "F 69%, Pd 31%"}, {"frequency_cm-1": 325, "symmetry": "Bg", "relative_intensity": null, "raman_active": true, "kinetic_energy": "F 100%"}, {"frequency_cm-1": 379, "symmetry": "Ag", "relative_intensity": null, "raman_active": true, "kinetic_energy": "F 100%"}, {"frequency_cm-1": 443, "symmetry": "Au (∥ b)", "relative_intensity": 1, "raman_active": false, "kinetic_energy": "F 77%, Pd 23%", "motion": "stretches Pd–F"}, {"frequency_cm-1": 456, "symmetry": "Ag", "relative_intensity": null, "raman_active": true, "kinetic_energy": "F 100%", "motion": "stretches Pd–F"}, {"frequency_cm-1": 485, "symmetry": "Bu (⊥ b)", "relative_intensity": 17, "raman_active": false, "kinetic_energy": "F 68%, Pd 32%", "motion": "stretches Pd–F"}, {"frequency_cm-1": 503, "symmetry": "Bg", "relative_intensity": null, "raman_active": true, "kinetic_energy": "F 100%", "motion": "stretches Pd–F"}, {"frequency_cm-1": 520, "symmetry": "Au (∥ b)", "relative_intensity": 50, "raman_active": false, "kinetic_energy": "F 81%, Pd 19%", "motion": "stretches Pd–F"}, {"frequency_cm-1": 525, "symmetry": "Bu (⊥ b)", "relative_intensity": 100, "raman_active": false, "kinetic_energy": "F 79%, Pd 21%", "motion": "stretches Pd–F"}]}, "structure": {"cell": {"a": 4.103, "b": 3.761, "c": 5.624, "beta": 111.98}, "sites": [["Pd", "2a", 0, 0, 0], ["F", "4e", 0.272, 0.2358, 0.8178]], "relaxed_in": "r²SCAN+rVV10", "starting_structure": "a calculated one from the Open Quantum Materials Database"}, "ground_state": {"method": "r²SCAN+rVV10", "program": "dft", "energy_above_hull_meV_per_atom": 74, "magnetic_order": "none"}, "notes_on_the_results": {"notes": ["The Born charges, as means over directions and each element's atoms, are 1.88 for Pd and −0.94 for F. A line's dipole needn't follow from the mean Born charges, since their principal values run from 0.55 to 2.81 for Pd and from −1.84 to −0.38 for F.", "The remaining notes are on the crystal's structure and ground state.", "The crystal lies 74 meV per atom above another structure of this formula, a measured one (COD 1008246) in space group Pa-3.", "Another structure of this formula, a measured one (COD 2310524) in space group P4_2/mnm, lies 56 meV per atom below the crystal.", "In our tests on compounds of Rh, Ir, Pd, Pt or Au with oxygen or a halogen, so narrow a gap in r²SCAN+rVV10 was typically 45 to 65% narrower than HSE06's, which may itself be too wide."]}, "run_times": {"this_property": ["r²SCAN+rVV10 finite-difference Γ-point phonons with their ground state (6 atoms, 270 k-points): 47 s on 16 vCPUs (Intel Xeon).", "r²SCAN DFPT permittivity and Born charges with their ground state (6 atoms, 270 k-points, further k-points of its own for the field's response): 16 s on 16 vCPUs (Intel Xeon).", "Together these used 17 vCPU-minutes."]}}